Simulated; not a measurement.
{"material": "amorphous Sm₀.₆Y₀.₄O₁.₅ on GaN", "family": "amorphous insulators on GaN and silicon carbide", "design": {"channel": "GaN", "host": "Sm", "guest": "Y", "share": 0.4, "nitrogen": 0}, "what": "band alignment of amorphous Sm₀.₆Y₀.₄O₁.₅ on GaN(0001)", "method": "The line-up is the mean of 10 stacks in r²SCAN, and the insulator's edges are the median of 6 vibrating cells in dielectric-dependent PBE0. All were quenched with the learned potential PET-MAD. The channel's edges are HSE06's, with spin–orbit coupling. The code is our DFT code, but for the channel's lattice and spin–orbit shift and the permittivity, which are VASP's. The interfaces are abrupt, with no interlayer. A stack has a gap if r²SCAN gives it over 0.3 eV at its one k-point. The others are averaged in, and the barriers are unsound if they are the majority. The optical permittivity is from r²SCAN in VASP.", "check_against_measurements": {"summary": "Barriers for holes were compared with 18 photoemission values from three groups, mostly of simple oxides on GaN. A change of insulator within one group's values was 0.63 eV off, against 1.03 eV for predicting no change, but among the metal oxides alone it was hardly better than predicting no change. Barriers for electrons failed the same check (1.6 eV off, no better than no change), and oxynitrides, the interface's own dipole and the other properties are unchecked.", "properties": {"barrier for holes": {"bar": "missed, with an error in a change of 0.63 eV, where 0.5 was allowed and predicting no change gives 1.03", "least_change_taken_as_resolved": "0.65 eV"}}, "failed": {"barrier for electrons": "an error in a change of 1.63 eV, against a bar of 0.50 and 1.60 for predicting no change"}}, "caveats": ["The learned potential treated Sm as Y. DFT has Sm with its 4f shell in the core, so the edges leave out any 4f levels.", "The hybrid's gaps of these glasses can miss those of real films by about 2 eV either way. Silica's is 9.9 eV against a measured 8.9 (Afanas'ev and Stesmans, 2000), and MgO's barriers on GaN are 2.3 eV for holes and 0.1 for electrons, against a measured 1.2 and 2.8 (Supardan and colleagues, 2019)."], "caution": "Some of these results are doubtful; see the notes after them.", "percent_of_stacks_with_a_gap": 100.0, "channel_gap_ev": 3.154, "values": {"electron_barrier_ev": 1.165, "hole_barrier_ev": 0.837, "insulator_gap_ev": 5.155, "density_g_cm3": 6.279, "optical_permittivity": 3.948}, "standard_errors_of_sampling": {"electron_barrier_ev": 0.138, "hole_barrier_ev": 0.12, "insulator_gap_ev": 0.099, "density_g_cm3": 0.044, "optical_permittivity": 0.017}, "definitions": "The barrier for holes is the channel's valence edge less the insulator's, and that for electrons is the insulator's conduction edge less the channel's. By our own rule, the glass's valence edge passes over one filled level for every 20 anions, which in oxides usually puts it 0.2 to 0.7 eV under the highest, and with nitrogen can put it further. Its conduction edge passes over up to as many empty levels that are spread over fewer than ten atoms.", "notes_on_the_results": {"known_limit": "Against 12 measured cases on GaN and SiC, ten of this method's conduction edges were within about 0.8 eV, as often high as low. MgO's was about 3 eV too low, and that of an oxide of Al and Ti 1.5 eV too high. So a change in the barrier for electrons between insulators was no better than predicting none. Where our DFT code holds a lanthanide's 4f shell in the core, it uses pslibrary's PAW files with an added f projector. That projector was set by agreement with VASP, so a repeat in VASP isn't wholly independent. "}, "run_times": ["r²SCAN and HSE06 on the channel's crystal in our DFT code (4 atoms): 11 s on 16 vCPUs (Intel Xeon).", "melt, quench and vibrations of the glass with PET-MAD, 6 runs (100 atoms): 1,349 to 2,291 s each on 4 vCPUs (AMD EPYC).", "r²SCAN relaxation of the glass in our DFT code, 6 runs (100 atoms): 119 to 836 s each on 16 vCPUs (AMD EPYC, Intel Xeon).", "levels of the glass in our DFT code, once with HSE06 and twice with dielectric-dependent PBE0, 6 runs (100 atoms): 245 to 994 s each on 16 vCPUs (AMD EPYC, Intel Xeon).", "melt and quench of the insulator on the channel with PET-MAD, 10 runs (277 atoms): 1,003 to 1,555 s each on 16 vCPUs (AMD EPYC).", "r²SCAN relaxation of the stack in our DFT code, 10 runs (367 atoms): 505 to 1,179 s each on 16 vCPUs (AMD EPYC, Intel Xeon)."]}